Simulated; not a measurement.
{"material": "amorphous As₈Ge₈Sb₅Se₇₉", "family": "infrared chalcogenide glasses", "design": {"base": "Se", "second": "Ge", "second_percent": 8, "third": "As", "third_percent": 8, "fourth": "Sb", "fourth_percent": 5}, "nominal_atomic_percent": {"As": 8.0, "Ge": 8.0, "Sb": 5.0, "Se": 79.0}, "method": "One cell of this glass, which learned potentials quenched from the melt and DFT then relaxed. One cell's values scatter about the glass's. The melts were cooled under a load, which was chosen to bring six trial glasses near their measured densities. So fast a quench leaves more disorder than a real glass has, and the composition may really crystallise or unmix. VASP then calculated the cells in r²SCAN+rVV10 at one k-point, without spin. A cell counts as relaxed if no force is over 0.15 eV/Å. A learned potential proposes how the ions follow a strain or a field, and directions in which it slides are pinned. That can leave one cell's modulus a fifth too high. The moduli are Voigt's averages, an upper bound. Neighbours are counted within 0.4 Å of the sum of their covalent radii but not across four-membered rings, and their means are over the atoms. The mean bond length averages each kind of bond's median. The formation energy is from the elements' crystals and molecules, whose runs had their own cutoff and k-meshes, with no correction. The electrons' responses are plain r²SCAN's. The spectrum is of independent electrons on a finer mesh, with the empty bands raised by HSE06's shift. Tauc's line is fitted where α is 100,000 to 400,000 per cm. The index is at 1550 nm, from that spectrum alone. The index leaves out the defects' absorption, below the Tauc gap or under 0.25 eV in r²SCAN. A nearly gapless cell's index can be a fifth from the others'.", "check_against_measurements": {"summary": "Against measurements on chalcogenide films and glasses, this method's mean error, and its root-mean-square error in a change, were: density 3% low and 4% (32 cases, and 1 with no value); Young's modulus 14% low and 20% (32 cases); index 7% high and 11% (18 cases); dielectric constant κ 4% high and 24% (8 cases, and 2 with no value); Tauc gap 22% low and 29% (27 cases). Over amorphous materials of all sorts, they were 1% high and 2% for 50 bond lengths, and 1% high and 13% for 53 coordination numbers. Between like materials the Tauc gap did no better than predicting no change. There were too few cases to judge dielectric constant κ. No formation energy or thermal conductivity was compared.", "properties": {"density": {"bar": "met", "least_change_taken_as_resolved": "10%"}, "Young's modulus": {"bar": "missed, with an error in a change of 20%, against a bar of 13% and 44% for predicting no change", "least_change_taken_as_resolved": "22%"}, "refractive index": {"bar": "missed, with an error in a change of 11%, against a bar of 3.5% and 22% for predicting no change", "least_change_taken_as_resolved": "13%"}, "mean bond length": {"bar": "missed, with an error in a change of 2.7% among films, against a bar of 2% and 22% for predicting no change", "least_change_taken_as_resolved": "4%"}, "mean coordination number": {"bar": "missed, with an error in a change of 13% (15% among films), against a bar of 10% and 69% for predicting no change", "least_change_taken_as_resolved": "17%"}}, "failed": {"Tauc gap, between like materials": "an error in a change of 29%, against a bar of 9% and 24% for predicting no change"}}, "atoms_in_the_cell": {"As": 7, "Ge": 8, "Sb": 5, "Se": 77}, "density_g_per_cm3": 4.506, "youngs_modulus_gpa": 16.652, "mean_coordination": 2.309, "mean_bond_length_angstrom": 2.421, "formation_energy_ev_per_atom": -0.04, "bulk_modulus_gpa": 12.547, "shear_modulus_gpa": 6.511, "failures": [], "structure_from_the_learned_potential": {"cubic_cell_side_angstrom": 14.247, "positions_angstrom": {"As": [[11.366, 10.253, 7.658], [5.898, 0.906, 4.177], [4.579, 5.035, 9.672], [1.361, 11.148, 13.765], [10.375, 4.611, 3.206], [2.729, 9.627, 10.899], [10.648, 2.093, 0.108]], "Ge": [[5.199, 7.93, 3.835], [9.234, 1.313, 3.237], [0.991, 1.149, 4.065], [11.148, 7.314, 5.569], [12.746, 13.029, 5.021], [4.14, 11.973, 0.869], [7.768, 6.339, 11.777], [0.658, 5.533, 12.895]], "Sb": [[1.741, 3.474, 1.862], [10.723, 8.403, 11.219], [13.149, 10.081, 3.58], [4.909, 11.28, 8.174], [11.142, 4.907, 11.916]], "Se": [[1.489, 11.635, 11.38], [5.451, 2.826, 2.776], [5.568, 5.149, 5.895], [0.044, 1.501, 1.922], [3.347, 13.608, 6.087], [3.892, 2.091, 1.194], [8.47, 13.705, 11.495], [1.701, 2.121, 12.552], [13.097, 12.59, 2.741], [7.804, 2.168, 4.927], [6.959, 12.863, 8.349], [7.668, 12.104, 0.325], [0.46, 5.947, 9.176], [12.754, 3.789, 10.196], [10.899, 10.36, 0.436], [13.769, 0.733, 5.886], [7.957, 8.574, 8.351], [11.813, 4.157, 8.082], [5.732, 6.33, 8.016], [9.031, 1.613, 8.812], [3.466, 9.96, 14.036], [12.582, 5.529, 2.631], [8.156, 11.552, 12.341], [5.782, 13.429, 14.214], [8.793, 8.223, 12.888], [4.722, 1.258, 6.251], [3.73, 6.469, 2.593], [5.607, 6.996, 11.248], [7.663, 4.661, 13.541], [6.966, 6.599, 4.728], [11.835, 10.437, 12.558], [10.832, 2.102, 7.446], [9.789, 2.681, 12.191], [1.782, 2.555, 8.8], [1.359, 9.572, 2.962], [1.793, 9.439, 8.656], [2.215, 13.268, 0.644], [9.868, 9.071, 4.601], [13.238, 6.733, 4.567], [13.162, 14.041, 12.991], [7.279, 3.012, 8.017], [11.041, 13.974, 13.932], [3.519, 0.983, 11.705], [9.197, 5.723, 10.018], [2.815, 0.58, 9.433], [11.67, 8.212, 1.24], [6.182, 3.252, 10.105], [4.936, 11.459, 3.083], [0.002, 7.132, 11.203], [3.904, 8.903, 5.593], [13.67, 11.058, 6.017], [4.993, 10.506, 10.59], [13.309, 3.936, 13.53], [1.8, 8.205, 4.854], [10.382, 13.13, 5.583], [1.982, 3.255, 4.448], [4.641, 6.709, 0.44], [2.35, 7.16, 8.366], [2.636, 4.322, 12.354], [9.604, 7.935, 2.559], [6.315, 9.625, 2.567], [10.033, 5.229, 5.533], [8.44, 1.776, 1.051], [12.883, 10.836, 9.436], [6.787, 9.904, 6.837], [6.52, 14.145, 10.267], [11.493, 12.774, 9.903], [2.515, 13.555, 3.891], [6.921, 6.236, 0.849], [11.996, 7.935, 7.708], [13.938, 8.608, 13.773], [1.134, 6.991, 0.461], [9.417, 13.195, 3.456], [12.843, 0.213, 10.653], [9.437, 10.093, 9.464], [11.29, 2.407, 3.601], [3.256, 4.009, 7.722]]}}, "structure_relaxed_by_dft": {"cubic_cell_side_angstrom": 14.216, "positions_angstrom": {"As": [[11.49, 10.235, 7.549], [5.781, 1.012, 4.096], [4.894, 5.074, 9.762], [1.209, 11.188, 13.841], [10.332, 4.586, 3.241], [2.683, 9.638, 10.92], [10.589, 2.091, 0.124]], "Ge": [[5.139, 7.865, 3.815], [9.174, 1.246, 3.239], [0.918, 1.18, 4.032], [11.169, 7.293, 5.58], [12.65, 12.948, 4.972], [4.086, 12.013, 0.92], [7.893, 6.307, 11.744], [0.674, 5.563, 12.919]], "Sb": [[1.579, 3.633, 1.965], [10.687, 8.461, 11.075], [13.185, 9.988, 3.528], [4.956, 11.191, 8.17], [11.306, 4.94, 11.897]], "Se": [[1.406, 11.625, 11.431], [5.278, 3.0, 2.953], [5.413, 5.148, 5.844], [14.195, 1.562, 1.905], [3.123, 13.656, 6.167], [3.789, 2.293, 1.295], [8.45, 13.795, 11.444], [1.791, 2.133, 12.725], [12.932, 12.527, 2.693], [7.746, 2.111, 4.94], [7.021, 12.763, 8.315], [7.619, 12.1, 0.301], [0.632, 5.854, 9.2], [12.855, 3.675, 10.188], [10.885, 10.407, 0.407], [13.67, 0.693, 5.834], [7.998, 8.464, 8.269], [11.96, 4.093, 8.06], [5.817, 6.332, 7.909], [9.067, 1.581, 8.759], [3.322, 9.989, 14.139], [12.565, 5.49, 2.629], [8.16, 11.627, 12.277], [5.719, 13.437, 14.184], [8.697, 8.346, 12.712], [4.917, 0.93, 6.575], [3.744, 6.28, 2.621], [5.608, 6.864, 11.21], [7.798, 4.852, 13.682], [6.914, 6.498, 4.663], [11.8, 10.488, 12.481], [10.883, 2.087, 7.403], [9.751, 2.849, 12.217], [1.807, 2.059, 8.305], [1.46, 9.483, 2.977], [1.775, 9.444, 8.661], [2.138, 13.309, 0.795], [9.917, 9.067, 4.603], [13.235, 6.623, 4.58], [13.015, 0.092, 12.561], [7.293, 3.012, 8.078], [11.026, 13.981, 13.718], [3.429, 0.97, 11.527], [9.314, 5.794, 9.938], [2.258, 0.161, 9.681], [11.6, 8.22, 1.188], [6.573, 3.402, 10.313], [4.989, 11.454, 3.086], [0.012, 7.1, 11.179], [3.915, 8.851, 5.619], [13.714, 11.024, 5.949], [4.969, 10.477, 10.616], [13.289, 3.947, 13.579], [1.78, 8.154, 4.917], [10.299, 13.052, 5.608], [1.842, 3.3, 4.539], [4.498, 6.719, 0.444], [2.453, 7.191, 8.483], [2.663, 4.341, 12.43], [9.572, 7.934, 2.539], [6.176, 9.537, 2.424], [10.017, 5.221, 5.546], [8.378, 1.7, 1.049], [12.892, 10.969, 9.357], [6.8, 9.817, 6.775], [6.511, 14.156, 10.15], [11.228, 12.711, 9.75], [2.595, 13.657, 3.858], [6.843, 6.643, 0.686], [12.126, 7.908, 7.682], [13.918, 8.622, 13.706], [1.143, 7.019, 0.519], [9.334, 13.097, 3.476], [12.341, 0.45, 10.284], [9.427, 10.089, 9.327], [11.208, 2.349, 3.645], [3.834, 2.902, 7.718]]}}, "run_times": ["melt and quench on a learned NEP in LAMMPS, and an anneal on PET-MAD-S 1.6, 6 runs (97 to 103 atoms): 1,270 to 1,398 s each on 4 vCPUs (AMD EPYC).", "r²SCAN+rVV10 relaxation in VASP, 6 runs (97 to 103 atoms): 1,250 to 2,064 s each on 16 vCPUs (AMD EPYC, Intel Xeon).", "r²SCAN response to a field in VASP, 4 runs (97 to 103 atoms): 1,626 to 3,257 s each on 16 vCPUs (AMD EPYC, Intel Xeon).", "r²SCAN+rVV10 force constants in VASP, 4 runs (97 to 103 atoms): 561 to 922 s each on 16 vCPUs (AMD EPYC, Intel Xeon).", "r²SCAN+rVV10 elastic constants in VASP, 6 runs (97 to 103 atoms): 805 to 1,512 s each on 16 vCPUs (AMD EPYC).", "HSE06 levels in VASP, 4 runs (97 to 103 atoms): 175 to 288 s each on 16 vCPUs (AMD EPYC, Intel Xeon).", "r²SCAN optical spectrum in VASP, 4 runs (97 to 103 atoms): 428 to 1,453 s each on 16 vCPUs (AMD EPYC, Intel Xeon)."]}